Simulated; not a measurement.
{"formula": "K2AmF6", "space_group": "Immm", "property": "band gap", "method": {"name": "HSE06, without phonons or spin–orbit coupling", "program": "our DFT code", "known_error": "We have no test on such magnets, and in our tests on four magnetic dioxides of actinides HSE06 missed the measured gap by 0.3 eV on average."}, "notes": ["Whether the gap is direct is judged in the zone of the magnetic cell, which is twice as large as the crystal's primitive cell and folds its bands.", "With americium this gap may depend on the code: in our one test, of its diiodide, VASP's was 0.4 eV narrower than our DFT code's.", "Spin–orbit coupling, which is left out, splits a partly filled f shell, and may change this gap markedly.", "The remaining notes are on the crystal's structure and ground state.", "Nearly all the compounds of Am from which the hull is built are copies of like elements' compounds, so a missing competing phase is likelier than usual.", "A partly filled 5f shell has several states in r²SCAN, and a calculation can end in one that is up to 0.1 eV per atom above the lowest, with another gap and another ranking of the magnetic orders. In our tests against measurement, r²SCAN bound trivalent americium too weakly, by about 0.8 eV for each Am atom, and tetravalent by 0.4. So it can make americium divalent where it really isn't.", "r²SCAN puts the filled 5f levels of americium too high and the empty ones too low, so the real gap may be much wider than r²SCAN's, as it was by 1.5 to 2 eV in our tests of three dioxides.", "r²SCAN can choose the wrong magnetic order, or give one to a crystal that really has none."], "caution": "The crystal's structure or ground state is in some doubt; see the notes after the results.", "structure": {"cell": {"a": 4.078, "b": 6.087, "c": 12.131}, "sites": [["K", "4i", 0, 0, 0.3345], ["Am", "2a", 0, 0, 0], ["F", "4h", 0, 0.2981, 0.5], ["F", "8l", 0, 0.2218, 0.1398]], "relaxed_in": "r²SCAN", "starting_structure": "a guess, made by putting other elements into another crystal's structure, with its cell estimated from like compounds, by learned potentials and a fit to DFT's volumes"}, "values": {"band_gap_eV": 3.61, "gap_type": "direct", "least_direct_gap_eV": 3.61, "band_gap_with_spin_orbit_eV": null}, "ground_state": {"method": "r²SCAN", "program": "our DFT code", "energy_above_hull_meV_per_atom": 0, "band_gap_eV": 1.26, "band_gap_with_spin_orbit_eV": 0.95, "magnetic_order": "antiferromagnetic"}, "notes_on_the_results": {"notes": ["HSE06 with spin–orbit coupling isn't set up here for magnets. The change that the coupling makes in r²SCAN would leave a gap of 3.31 eV, but what it does to this partly filled shell there needn't hold in HSE06.", "The remaining notes are on the crystal's structure and ground state.", "The ground state's moments on americium are the spins alone, without the orbital moments that spin–orbit coupling brings. The real moments on americium, and their order, may be quite different, or they may vanish."]}, "run_times": {"this_property": ["Our DFT code, HSE06 single point with band energies, 2 runs (18 atoms, 30 k-points, bands at 5 k-points, spin-polarised): 2.6 to 2.9 min each on 16 vCPUs (AMD EPYC).", "Our DFT code, PBEsol+U single point, 2 runs (18 atoms, 12 k-points, spin-polarised): 8 to 11 s each on 4 vCPUs (AMD EPYC).", "Our DFT code, PBEsol+U search for the lowest filling of the orbitals (18 atoms, 12 k-points, spin-polarised, light settings): 46 s on 4 vCPUs (AMD EPYC).", "Together these used 92 vCPU-minutes."]}}